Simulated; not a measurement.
{"formula": "Ba2B6O9(OH)4", "space_group": "P2_1", "property": "spin–orbit splittings at the band edges", "method": {"name": "r²SCAN with spin–orbit coupling", "program": "dft", "known_error": "In our tests on 11 semiconductors with no atom heavier than tellurium, r²SCAN's split-off energies were typically 5% under the measured ones (in Carrier and Wei, arXiv:cond-mat/0403409), while its gaps are usually too narrow, and its spin splittings have had only one test against measurement (Sakano et al., arXiv:1205.3005)."}, "notes": ["The bands, and so the gap, were made self-consistent with spin–orbit coupling, with no atom moved.", "The remaining notes are on the crystal's structure and ground state.", "The gap in r²SCAN is typically 20 to 30% too narrow, by our tests."], "structure": {"cell": {"a": 6.837, "b": 8.721, "c": 8.474, "beta": 100.68}, "sites": [["Ba", "2a", 0.1952, 0, 0.2822], ["Ba", "2a", 0.2458, 0.1397, 0.7638], ["H", "2a", 0.184, 0.8017, 0.6051], ["H", "2a", 0.3228, 0.5477, 0.7381], ["H", "2a", 0.3789, 0.8387, 0.0062], ["H", "2a", 0.4416, 0.2692, 0.2095], ["B", "2a", 0.0721, 0.3544, 0.0574], ["B", "2a", 0.0955, 0.3638, 0.3667], ["B", "2a", 0.1403, 0.6344, 0.0527], ["B", "2a", 0.355, 0.5699, 0.4089], ["B", "2a", 0.367, 0.463, 0.9636], ["B", "2a", 0.4577, 0.2935, 0.4526], ["O", "2a", 0.0083, 0.5158, 0.0344], ["O", "2a", 0.0375, 0.2944, 0.2075], ["O", "2a", 0.063, 0.7747, 0.0794], ["O", "2a", 0.0823, 0.8736, 0.5573], ["O", "2a", 0.162, 0.5273, 0.3614], ["O", "2a", 0.2507, 0.2705, 0.4657], ["O", "2a", 0.2669, 0.465, 0.7924], ["O", "2a", 0.2802, 0.337, 0.039], ["O", "2a", 0.3351, 0.6137, 0.0411], ["O", "2a", 0.4087, 0.7232, 0.4078], ["O", "2a", 0.4171, 0.9459, 0.0173], ["O", "2a", 0.4879, 0.721, 0.6908], ["O", "2a", 0.4973, 0.962, 0.5481]], "relaxed_in": "r²SCAN", "starting_structure": "a measured one from the Crystallography Open Database"}, "values": {"r²SCAN_gap_without_the_coupling_eV": 6.06, "r²SCAN_gap_with_the_coupling_eV": 6.06, "valence_top_at": "Γ", "conduction_bottom_at": "Γ", "valence_spin_splitting_meV": 0, "valence_spin_splitting_coefficient_α_eV_Å": "under 0.05", "conduction_spin_splitting_meV": 0, "conduction_spin_splitting_coefficient_α_eV_Å": "under 0.05"}, "ground_state": {"method": "r²SCAN", "program": "dft", "energy_above_hull_meV_per_atom": 0, "magnetic_order": "none"}, "notes_on_the_results": {"notes": ["Without the coupling, neither edge is a threefold level that lies clear of the other bands, so no split-off energy is given.", "Spins at the valence edge: the band's two branches lie within 1 meV of each other. Near Γ they have no splitting that is linear in k, or one with a coefficient under 0.05 eV Å. The fit gives about 0.007, which is too small to be resolved here.", "Spins at the conduction edge: the band's two branches lie within 1 meV of each other. Near Γ they have no splitting that is linear in k, or one with a coefficient under 0.05 eV Å."]}, "run_times": {"this_property": ["r²SCAN+SOC single point with band energies (50 atoms, 24 k-points, with a search for the band edges over many further k-points): 3.6 min on 16 vCPUs (Intel Xeon)."]}}